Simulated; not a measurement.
{"formula": "Ti3C2N", "space_group": "Immm", "property": "Raman spectrum", "method": {"name": "harmonic modes at Γ, from force constants by perturbation theory in r²SCAN", "program": "The DFT code, with our own scripts for the modes and their symmetries", "known_error": "In our tests on 8 metals, half of 23 measured Raman lines were met within 2.1%, but three were 13 to 15% off."}, "notes": ["Only a few kinds of bond are examined in naming a mode's motion, so it may also stretch others.", "The lines' areas aren't calculated.", "The k-points can move a metal's low modes far: in our tests a denser mesh raised one by half in one metal, and made a large imaginary one real in another."], "caution": "Some of these results are doubtful; see the notes after them.", "values": {"lines_allowed_by_symmetry": 6, "strongest_line_cm-1": null, "strongest_line_percent_of_area": null, "strongest_line_efficiency_1e-9_per_cm_per_sr": null, "total_efficiency_1e-9_per_cm_per_sr": null, "lines": [{"frequency_cm-1": 256, "symmetry": "B2g", "kinetic_energy_and_motion": "Ti 100%"}, {"frequency_cm-1": 323, "symmetry": "B3g", "kinetic_energy_and_motion": "Ti 99%"}, {"frequency_cm-1": 368, "symmetry": "Ag", "kinetic_energy_and_motion": "Ti 100%"}, {"frequency_cm-1": 598, "symmetry": "B2g", "kinetic_energy_and_motion": "C 100%; stretches Ti–C"}, {"frequency_cm-1": 612, "symmetry": "B3g", "kinetic_energy_and_motion": "C 99%; stretches Ti–C"}, {"frequency_cm-1": 685, "symmetry": "Ag", "kinetic_energy_and_motion": "C 100%; stretches Ti–C"}], "optical_modes_by_where_symmetry_allows_them": {"Raman": "2Ag + 2B2g + 2B3g", "infrared": "3B1u + 3B2u + 3B3u"}}, "structure": {"cell": {"a": 3.035, "b": 4.291, "c": 9.117}, "sites": [["Ti", "2a", 0, 0, 0], ["Ti", "4i", 0, 0, 0.3326], ["C", "4j", 0.5, 0, 0.1672], ["N", "2d", 0.5, 0, 0.5]], "relaxed_in": "r²SCAN", "starting_structure": "a calculated one from the Alexandria database"}, "ground_state": {"method": "r²SCAN", "program": "dft", "energy_above_hull_meV_per_atom": 0, "magnetic_order": "none"}, "notes_on_the_results": {"notes": ["In r²SCAN the crystal has no gap, so any laser would be in resonance.", "A separate calculation of its harmonic spectrum, by frozen waves, found no imaginary mode at its own wavevectors."]}, "run_times": {"this_property": ["r²SCAN DFPT Γ-point phonons with their ground state (6 atoms, 1,536 k-points): 5.7 min on 16 vCPUs (Intel Xeon)."]}}